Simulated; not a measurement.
{"formula": "KAu2", "space_group": "P6_3/mmc", "property": "orbital make-up of the electronic states", "method": {"name": "r²SCAN, with Löwdin's projections of the states", "program": "our DFT code", "known_error": "In our tests on 61 crystals, our DFT code and VASP agreed within 0.05 eV on a centre and 1 point on a share nine times in ten, but another choice of orbitals often changes a share by 10 to 60% of itself, and typically moves a centre by 0.1 eV, or by 0.3 for an early metal's d and 0.7 for a metal's p."}, "notes": ["Our DFT code projects the states on free atoms' orbitals, made orthogonal by Löwdin's method, and our own script averages over energy, so counts and shares are approximate.", "A shell's centre is the mean energy of the middle 80% of its filled states, over all its element's atoms, and its marks are the means around their 10% and 90% points. Its count includes its share of the bonds, so a formally empty shell has one too.", "Energies are from the Fermi level, and states are counted down to −12 eV, or −17 for K 3p. A shell may have gaps between its marks, so its centre is a mean and needn't be a level. Weight in a distant band can pull a mark far out, and the centre too.", "Densities of states are of both spins, and are converged to about 5%, except beside narrow peaks and in dips. Those at the Fermi level are averaged over about 0.1 eV, so beside a steep edge they take in its tail.", "The empty d shell of K isn't projected on, though those of Ca, Sr and Ba are. So the other atoms' figures take in part of that weight, and can read up to about a fifth higher than they would beside one of those three.", "These states are calculated without spin–orbit coupling, which would split Au 5d."], "caution": "Some of these results are doubtful; see the notes after them.", "structure": {"cell": {"a": 5.659, "c": 9.852}, "sites": [["K", "4f", "1/3", "2/3", 0.0605], ["Au", "2a", 0, 0, 0], ["Au", "6h", 0.833, 0.666, 0.25]], "relaxed_in": "r²SCAN", "starting_structure": "a measured one from the Crystallography Open Database"}, "values": {"filled_shells": {"K 3p": {"electrons_per_atom": 6.0, "centre_eV": -14.88, "lower_mark_eV": -15.1, "upper_mark_eV": -14.7}, "Au 5d": {"electrons_per_atom": 9.8, "centre_eV": -4.25, "lower_mark_eV": -5.6, "upper_mark_eV": -2.8}}, "states_at_the_fermi_level_per_eV_per_atom": 0.22, "mean_states_per_eV_per_atom_in_ranges_from_the_fermi_level": {"−1.5 to 0 eV": 0.19, "−0.3 to 0 eV": 0.22, "0 to 0.3 eV": 0.23, "0 to 1.5 eV": 0.3}, "shares_at_the_fermi_level_percent": {"Au 5d": 17, "the rest": 83}, "states_at_the_fermi_level_per_eV_per_atom_of_its_element": {"Au 5d": 0.056}}, "ground_state": {"method": "r²SCAN", "program": "our DFT code", "energy_above_hull_meV_per_atom": 0, "magnetic_order": "none"}, "notes_on_the_results": {"notes": ["Within 1.5 eV of the Fermi level the density of states, per eV and atom and averaged over about 0.1 eV, is highest (0.41) at the upper end of that range. Within 1.5 eV of the Fermi level it is lowest (0.15) at −1.30 eV.", "The rest of the states lies in shells that aren't named, such as most elements' outer s, or in no orbital, as between the atoms. At the Fermi level it is so large that the named shells are a poor description. Most metals' empty p shells aren't projected on, so their neighbours' counts and shares take in part of that weight."]}, "run_times": {"this_property": ["Our DFT code, r²SCAN single point with density of states (12 atoms, 196 k-points, 1,372-point k-mesh for the density of states): 17 s on 16 vCPUs (AMD EPYC)."]}}